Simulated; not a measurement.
{"material": "ScCu2Si2", "space_group": "I4/mmm (139)", "method": "Plane-wave PAW DFT in our DFT code, on a perfect, fully ordered crystal, which may really be disordered, or stable only at another pressure or temperature. The main method, r²SCAN, relaxed it at 0 K within its space group, and searched its primitive cell for a lower electronic or magnetic state. Its Fermi surface is in r²SCAN, PBEsol, LAK (the meta-GGA of Lebeda, Aschebrock and Kümmel) and HSE06, all from that structure and any moments, with no further search. Spin–orbit coupling is left out unless it's named. The interpolated bands were cut into sheets at a row of energies, for a thermal mean at 295 K, and Chambers's formula was summed over the electrons' semiclassical orbits on them, without magnetic breakdown. Except in any section on phonons, the scattering isn't calculated. Every state is assumed to have either the same mean free path λ or the same relaxation time, whose size then cancels from the weak-field Hall coefficient.", "definitions": "The Hall tensor R is that of E = (R B) × J, and is negative for electrons. Its mean is a third of its trace. The Hall density is 1/|eR|, from that mean, and counts the carriers only for a single round pocket. ρλ is the resistivity times an equal path, and its mean is that of the mean conductivity. The Hall mobility is the size of the mean R over the mean resistivity, so in an anisotropic metal it mixes directions. It's left out where the anisotropy is extreme, or puts it above the mobility for every choice of axes. The ballistic conductance is per area of the named plane. x lies along a, y in the plane of a and b, and z at right angles to both.", "tests": "Our tests, as shares of a Hall tensor's largest component (or of 0.5e-10 m³/C, if that is more), for assumed scattering: in the main method, finer meshes and sheets moved about 4,000 metals' tensors at 0 K by a median 0.3%, about one in 100 by over 10%, and the worst by 56%. Our own sum over the triangles stands in for the orbits where the usual sheets failed, where ρλ differs over tenfold between directions, or where the tensors at 0 and 295 K lie very far apart. In PBEsol, VASP with BoltzTraP2 repeated 131 cells of up to 8 atoms within a median 2.5% for equal paths and 5% for equal times, though a tenth were over about 20% off, and the worst 73%. The finer settings moved the mean transverse magnetoresistance at 100 T nm by a median 0.3% of itself and up to 20%, where it's over 0.001%. HSE06's k-mesh is twice as coarse as the others', and neither it nor the phonons' meshes were tested.", "lab_check": "Our Hall coefficients missed their lab check, which was fixed beforehand for equal paths. In 15 nonmagnetic compounds at room temperature, two of them silicides and none an aluminide, the main method's differed from the measured ones by a median 59%, with one sign wrong, and 5 of 14 elements' signs were wrong too. For equal times the compounds' differed by 57%, with no sign wrong. With the phonons' own scattering they differed by 39%, with no sign wrong, in the 14 that gave a value. Most of the measurements are of films or were read off figures, and three doubtful ones were left out. Other studies of three of our worst misses, which we looked for only afterwards, differ from those used by up to tenfold and lie nearer to ours, so these figures may overstate our errors up to twofold.", "series": ["Crystals in I4/mmm with 2 Cu, 2 Si and 1 X in the primitive cell: Hall coefficients", "Crystals in I4/mmm with 1 Sc, 2 Si and 2 X in the primitive cell: Hall coefficients"], "with_the_phonons'_scattering": {"method": "The linearised Boltzmann equation was solved at 295 K, at each functional's own 0 K lattice and without spin–orbit coupling, with harmonic phonons and their couplings from density-functional perturbation theory. It leaves out thermal expansion, anharmonicity, defects and all other scattering. The mean free path is ρλ over the resistivity, averaged over three axes.", "by_method": {"r²SCAN": {"Hall_coefficient_1e-10_m3_C": {"field along a": 2.13, "field along c": 0.797, "mean": 1.68}, "resistivity_uohm_cm": {"along a": 9.29, "along c": 10.5, "mean": 9.66}, "mean_free_path_nm": 19.0, "Hall_mobility_cm2_V_s": 17.0, "cell_lengths_A": [3.802, 3.802, 10.016]}}, "the_resistivity's_lab_check": "This method missed its lab check. At room temperature the main method differed from the measured phonon-limited resistivities of 10 compounds by a factor of 1.6 on average (7 too low). Studies of one compound can differ by 70%. It differed from 16 less certain values, most of which include defects' resistance, by a factor of 1.9 on average (15 too low)."}, "Hall_coefficient_at_295_K_for_assumed_scattering_1e-10_m3_C": {"r²SCAN": {"equal_mean_free_paths": {"field along a": 1.89, "field along c": 1.14, "mean": 1.64}, "equal_relaxation_times": {"field along a": 2.15, "field along c": 0.563, "mean": 1.62}}, "PBEsol": {"equal_mean_free_paths": {"field along a": 1.84, "field along c": 1.24, "mean": 1.64}, "equal_relaxation_times": {"field along a": 2.53, "field along c": 0.534, "mean": 1.86}}, "LAK": {"equal_mean_free_paths": {"field along a": 1.91, "field along c": 1.04, "mean": 1.62}, "equal_relaxation_times": {"field along a": 2.23, "field along c": 0.514, "mean": 1.66}}, "HSE06": {"equal_mean_free_paths": {"field along a": 1.98, "field along c": 0.984, "mean": 1.65}, "equal_relaxation_times": {"field along a": 1.88, "field along c": 0.359, "mean": 1.38}}}, "its_mean_for_equal_paths": {"sign": "All 4 methods with a value have it positive, though they share that assumption.", "range_across_methods_1e-10_m3_C": 0.03, "as_percent_of_their_mean_size": 1.8}, "from_that_mean": {"r²SCAN": {"sign": "as of holes", "Hall_density_1e22_per_cm3": 3.8, "Hall_density_per_atom": 0.551, "Hall_mobility_for_each_nm_of_path_cm2_V_s": 0.892}, "PBEsol": {"sign": "as of holes", "Hall_density_1e22_per_cm3": 3.81, "Hall_density_per_atom": 0.551, "Hall_mobility_for_each_nm_of_path_cm2_V_s": 0.902}, "LAK": {"sign": "as of holes", "Hall_density_1e22_per_cm3": 3.85, "Hall_density_per_atom": 0.558, "Hall_mobility_for_each_nm_of_path_cm2_V_s": 0.878}, "HSE06": {"sign": "as of holes", "Hall_density_1e22_per_cm3": 3.79, "Hall_density_per_atom": 0.549, "Hall_mobility_for_each_nm_of_path_cm2_V_s": 0.892}}, "by_band_in_r²SCAN_for_equal_paths": {"about": "The bands near the Fermi level, upwards in energy, but for those with next to no part. Two that a screw axis sticks together on a face of the zone count as one.", "bands": [{"percent_of_the_conductivity": 19.4, "part_of_the_mean_Hall_coefficient_1e-10_m3_C": 1.95}, {"percent_of_the_conductivity": 80.6, "part_of_the_mean_Hall_coefficient_1e-10_m3_C": -0.304}]}, "magnetoresistance": {"about": "The rise of the resistivity in a field, in % and to no finer than 0.001, for equal paths. It depends only on the field times the path. A mean is over fields and currents along x, y and z. These values have no lab check.", "transverse_mean": {"r²SCAN": {"100 T nm": 0.42, "1000 T nm": 19.0}, "PBEsol": {"100 T nm": 0.61, "1000 T nm": 21.0}, "LAK": {"100 T nm": 0.4, "1000 T nm": 19.0}, "HSE06": {"100 T nm": 0.36, "1000 T nm": 18.0}}, "longitudinal_mean": {"r²SCAN": {"100 T nm": 0.16, "1000 T nm": 8.6}, "PBEsol": {"100 T nm": 0.28, "1000 T nm": 9.8}, "LAK": {"100 T nm": 0.16, "1000 T nm": 8.5}, "HSE06": {"100 T nm": 0.14, "1000 T nm": 8.2}}, "in_r²SCAN_at_100_T_nm": {"field along x": {"current along x": 0.17, "current along y": 0.43, "current along z": 0.58}, "field along y": {"current along x": 0.43, "current along y": 0.17, "current along z": 0.58}, "field along z": {"current along x": 0.25, "current along y": 0.25, "current along z": 0.14}}}, "Fermi_surface": {"r²SCAN": {"rho_lambda_1e-16_ohm_m2": {"along a": 18.3, "along c": 18.5, "mean": 18.4}, "mean_speed_1e5_m_s": 7.73, "ballistic_conductance_1e15_S_m2": {"(001)": 0.388, "(100)": 0.415, "(110)": 0.401, "(101)": 0.416, "(111)": 0.399}}, "PBEsol": {"rho_lambda_1e-16_ohm_m2": {"along a": 18.2, "along c": 18.2, "mean": 18.2}, "mean_speed_1e5_m_s": 7.26, "ballistic_conductance_1e15_S_m2": {"(001)": 0.394, "(100)": 0.419, "(110)": 0.404, "(101)": 0.42, "(111)": 0.403}}, "LAK": {"rho_lambda_1e-16_ohm_m2": {"along a": 18.4, "along c": 18.6, "mean": 18.5}, "mean_speed_1e5_m_s": 7.86, "ballistic_conductance_1e15_S_m2": {"(001)": 0.389, "(100)": 0.414, "(110)": 0.401, "(101)": 0.414, "(111)": 0.399}}, "HSE06": {"rho_lambda_1e-16_ohm_m2": {"along a": 18.3, "along c": 18.8, "mean": 18.5}, "mean_speed_1e5_m_s": 9.25, "ballistic_conductance_1e15_S_m2": {"(001)": 0.384, "(100)": 0.415, "(110)": 0.403, "(101)": 0.414, "(111)": 0.401}}}, "at_0_K": {"Hall_coefficient_1e-10_m3_C": {"r²SCAN": {"equal_mean_free_paths": {"field along a": 1.9, "field along c": 1.13, "mean": 1.64}, "equal_relaxation_times": {"field along a": 2.13, "field along c": 0.551, "mean": 1.6}}}, "largest_change_of_a_component_with_finer_meshes_and_sheets_in_r²SCAN": {"equal_mean_free_paths": {"1e-10_m3_C": 0.002, "percent_of_the_largest_component": 0.1}, "equal_relaxation_times": {"1e-10_m3_C": 0.004, "percent_of_the_largest_component": 0.2}}}, "copper_calculated_likewise": {"Hall_coefficient_at_295_K_1e-10_m3_C": {"with_the_phonons'_scattering": {"r²SCAN": -0.399, "PBEsol": -0.389, "RPBE": -0.477}, "equal_mean_free_paths": {"r²SCAN": -0.357, "PBEsol": -0.358, "LAK": -0.35, "HSE06": -0.375}, "equal_relaxation_times": {"r²SCAN": -0.452, "PBEsol": -0.453, "LAK": -0.444, "HSE06": -0.472}}, "transverse_magnetoresistance_at_100_T_nm_percent": {"r²SCAN": 0.027, "PBEsol": 0.027, "LAK": 0.027, "HSE06": 0.028}}, "structure_in_r²SCAN": {"conventional_cell": {"lengths_A": [3.8024, 3.8024, 10.0161], "angles_deg": [90.0, 90.0, 90.0]}, "primitive_vectors_A": [[-1.9012, 1.9012, 5.008], [1.9012, -1.9012, 5.008], [1.9012, 1.9012, -5.008]], "fractional_sites": [["Sc", 0.0, 0.0, 0.0], ["Si", 0.6136, 0.6136, 0.0], ["Si", 0.3864, 0.3864, 0.0], ["Cu", 0.75, 0.25, 0.5], ["Cu", 0.25, 0.75, 0.5]]}, "run_times": ["r²SCAN relaxation of the crystal, with a search for lower electronic states, in our DFT code (5 atoms): 158 s on 32 vCPUs (AMD EPYC).", "r²SCAN Fermi sheets at 295 K, with their orbits in a magnetic field, in our DFT code (5 atoms): 25 s on 16 vCPUs (AMD EPYC 9R45).", "r²SCAN Fermi sheets at 0 K, with their orbits in a magnetic field, in our DFT code, 2 runs (5 atoms): 24 to 99 s each on 16 vCPUs (Intel Xeon).", "PBEsol Fermi sheets at 295 K, with their orbits in a magnetic field, in our DFT code (5 atoms): 170 s on 16 vCPUs (Intel Xeon).", "LAK Fermi sheets at 295 K, with their orbits in a magnetic field, in our DFT code (5 atoms): 29 s on 16 vCPUs (AMD EPYC).", "HSE06 Fermi sheets at 295 K, with their orbits in a magnetic field, in our DFT code (5 atoms): 64 s on 16 vCPUs (Intel Xeon).", "r²SCAN phonons and their Hall coefficient, in our DFT code (5 atoms): 1,197 s on 32 vCPUs (AMD EPYC)."]}